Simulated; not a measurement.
{"formula": "CeWO4Cl", "space_group": "P2_1/c", "property": "the gap and the moments in a hybrid functional", "method": {"name": "a hybrid functional, starting from the crystal as relaxed in r²SCAN+U (U = 1 eV on Ce and 3 eV on W)", "program": "dft", "settings": {"hybrid": "r2SCAN0"}, "run_in": "r²SCAN0", "as_run": ["The DFT code calculated the crystal as relaxed in r²SCAN+U, with no atom moved and in its magnetic order, in r²SCAN0, which has 25% exact exchange at every range, with the rest of exchange and correlation from r²SCAN."], "in_general": "Bands and any moments are made self-consistent in the hybrid from the ground state's magnetic order, with atoms held and without spin–orbit coupling. The less a crystal screens, the more exact exchange it needs. In our tests against 125 nonmagnetic solids' measured gaps, HSE06 was mostly nearer where PBE0 gave under 5 eV, which averaged 0.5 too wide. PBE0 was nearer above. Beyond 6.5 eV both fell short. The DFT code gives the levels and the moments, and our own scripts find the band edges among them."}, "notes": ["The DFT code calculated the crystal as relaxed in r²SCAN+U, with no atom moved and in its magnetic order, in r²SCAN0, which has 25% exact exchange at every range, with the rest of exchange and correlation from r²SCAN."], "structure": {"cell": {"a": 19.69, "b": 5.961, "c": 7.734, "beta": 101.31}, "sites": [["Ce", "4e", 0.1049, 0.193, 0.1787], ["Ce", "4e", 0.3951, 0.6947, 0.574], ["W", "4e", 0.1776, 0.7486, 0.4875], ["W", "4e", 0.3225, 0.248, 0.8104], ["O", "4e", 0.1333, 0.0188, 0.4734], ["O", "4e", 0.1353, 0.0138, 0.91], ["O", "4e", 0.1701, 0.6854, 0.7148], ["O", "4e", 0.2321, 0.2482, 0.241], ["O", "4e", 0.2679, 0.7419, 0.0091], ["O", "4e", 0.3295, 0.1851, 0.0449], ["O", "4e", 0.3652, 0.5136, 0.2759], ["O", "4e", 0.3667, 0.5186, 0.8398], ["Cl", "4e", 0.0103, 0.734, 0.6311], ["Cl", "4e", 0.4896, 0.234, 0.1206]], "relaxed_in": "r²SCAN+U (U = 1 eV on Ce and 3 eV on W)", "starting_structure": "a measured one from the Crystallography Open Database"}, "values": {"band_gap_by_r²SCAN0_in_eV": 4.08}, "notes_on_the_results": {"notes": ["Band gap (r²SCAN0): 4.08 eV, direct, at the zone-boundary point k = (0.5, 0, 0). Both edges belong to the majority spin. The conduction bands are as low at Γ, to within 0.01 eV. r²SCAN+U's own gap is 1.39 eV, and direct. Here k is in the reciprocal axes of the conventional cell.", "Moments in r²SCAN0: Ce2 0.96 (0.95 before), Ce1 0.96 (0.95 before) μB, with a net moment of 0.50 μB per formula unit."]}, "run_times": {"this_calculation": ["r²SCAN0 single point with band energies (56 atoms, 8 k-points, bands at 4 k-points, spin-polarised): 86 min on 32 vCPUs (Intel Xeon)."]}}